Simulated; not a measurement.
{"formula": "Lu(SeO3)F", "space_group": "P2_1/c", "property": "spin–orbit splittings at the band edges", "method": {"name": "r²SCAN with spin–orbit coupling", "program": "dft", "known_error": "In our tests on 11 semiconductors with no atom heavier than tellurium, r²SCAN's split-off energies were typically 5% under the measured ones (in Carrier and Wei, arXiv:cond-mat/0403409), while its gaps are usually too narrow, and its spin splittings have had only one test against measurement (Sakano et al., arXiv:1205.3005)."}, "notes": ["The bands, and so the gap, were made self-consistent with spin–orbit coupling, with no atom moved.", "The crystal has an inversion, which with time reversal keeps every level twofold, so no band's spins are split.", "r²SCAN puts lutetium's filled 4f level too high, so it may form the valence top here or mix into it, where a real crystal's doesn't.", "Coordinates of k are in the reciprocal axes of the conventional cell.", "The remaining notes are on the crystal's structure and ground state.", "The gap in r²SCAN is typically 20 to 30% too narrow, by our tests."], "structure": {"cell": {"a": 6.493, "b": 6.845, "c": 7.071, "beta": 98.32}, "sites": [["Lu", "4e", 0.137, 0.1407, 0.3255], ["Se", "4e", 0.3538, 0.6195, 0.2897], ["O", "4e", 0.1746, 0.0302, 0.6476], ["O", "4e", 0.1773, 0.6923, 0.7788], ["O", "4e", 0.4813, 0.1853, 0.3619], ["F", "4e", 0.1625, 0.119, 0.0259]], "relaxed_in": "r²SCAN", "starting_structure": "a calculated one from the Materials Project"}, "values": {"r²SCAN_gap_without_the_coupling_eV": 4.84, "r²SCAN_gap_with_the_coupling_eV": 4.8, "valence_top_at": "near k = (0.2, 0.02, −0.15)", "conduction_bottom_at": "zone-boundary point k = (0, 0.5, 0.5)", "valence_spin_splitting_meV": 0, "valence_spin_splitting_coefficient_α_eV_Å": 0, "conduction_spin_splitting_meV": 0, "conduction_spin_splitting_coefficient_α_eV_Å": 0}, "ground_state": {"method": "r²SCAN", "program": "dft", "energy_above_hull_meV_per_atom": 6, "magnetic_order": "none"}, "notes_on_the_results": {"notes": ["Without the coupling, neither edge is a threefold level that lies clear of the other bands, so no split-off energy is given."]}, "run_times": {"this_property": ["r²SCAN+SOC single point with band energies (24 atoms, 36 k-points, with a search for the band edges over many further k-points): 29 s on 16 vCPUs (AMD EPYC)."]}}